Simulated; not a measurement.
{"formula": "TlGdW2O8", "space_group": "C2/c", "property": "orbital make-up of the electronic states", "method": {"name": "r²SCAN, with Löwdin's projections of the states", "program": "our DFT code", "known_error": "In our tests on 61 crystals, our DFT code and VASP agreed within 0.05 eV on a centre and 1 point on a share nine times in ten, but another choice of orbitals often changes a share by 10 to 60% of itself, and typically moves a centre by 0.1 eV, or by 0.3 for an early metal's d and 0.7 for a metal's p."}, "notes": ["Our DFT code projects the states on free atoms' orbitals, made orthogonal by Löwdin's method, and our own script averages over energy, so counts and shares are approximate.", "A shell's centre is the mean energy of the middle 80% of its filled states, over all its element's atoms, and its marks are the means around their 10% and 90% points. Its count includes its share of the bonds, so a formally empty shell has one too.", "What a shell has below the lowest energy that is counted, as in the 2s bands of N, O and F, is left out, so its count can be short.", "r²SCAN puts Gd's filled 4f states about 3 eV too high, and its empty ones too low.", "Energies are from the valence-band top, and states are counted down to −12 eV, or −17 for Tl 6s. A shell may have gaps between its marks, so its centre is a mean and needn't be a level. Weight in a distant band can pull a mark far out, and the centre too.", "The shares of the highest filled and the lowest empty state are means over any states that are degenerate with them. Those within 0.3 eV can differ, since a flatter band nearby can outweigh that state.", "The rest of the states lies in shells that aren't named, such as most elements' outer s, or in no orbital, as between the atoms. Most metals' empty p shells aren't projected on, so their neighbours' counts and shares take in part of that weight.", "The d shell of Gd is wide enough to take in part of the neighbours' states, so its weight in the filled states can be too high.", "These states are calculated without spin–orbit coupling, which would split Gd 4f, Tl 6p and W 5d.", "The remaining notes are on the crystal's structure and ground state.", "In a wide-gap oxide of Ti, V, Nb, Ta, Mo or W, the gap in r²SCAN is typically 0 to 15% below the measured edge of absorption, by our tests.", "r²SCAN can choose the wrong magnetic order, or give one to a crystal that really has none."], "caution": "The crystal's structure or ground state is in some doubt; see the notes after the results.", "structure": {"cell": {"a": 10.746, "b": 10.557, "c": 7.571, "beta": 130.64}, "sites": [["Tl", "4e", 0, 0.2056, 0.25], ["Gd", "4e", 0, 0.7728, 0.25], ["W", "8f", 0.1951, 0.4991, 0.733], ["O", "8f", 0.0245, 0.3936, 0.9725], ["O", "8f", 0.1295, 0.0793, 0.6909], ["O", "8f", 0.1889, 0.4283, 0.4406], ["O", "8f", 0.2286, 0.1566, 0.1303]], "relaxed_in": "r²SCAN", "starting_structure": "a calculated one from the Materials Project"}, "values": {"filled_shells": {"Tl 6s": {"electrons_per_atom": 1.9, "centre_eV": -1.98, "lower_mark_eV": -5.1, "upper_mark_eV": -0.3}, "Tl 6p": {"electrons_per_atom": 0.5, "centre_eV": -2.97, "lower_mark_eV": -5.1, "upper_mark_eV": -0.9}, "Gd 5d": {"electrons_per_atom": 1.1, "centre_eV": -3.02, "lower_mark_eV": -5.2, "upper_mark_eV": -1.0}, "Gd 4f": {"electrons_per_atom": 7.1, "centre_eV": -2.35, "lower_mark_eV": -2.8, "upper_mark_eV": -1.8}, "W 5d": {"electrons_per_atom": 3.1, "centre_eV": -4.12, "lower_mark_eV": -5.4, "upper_mark_eV": -2.0}, "O 2p": {"electrons_per_atom": 4.8, "centre_eV": -2.4, "lower_mark_eV": -5.0, "upper_mark_eV": -0.7}}, "shares_within_0.3_eV_of_the_valence_band_top_percent": {"O 2p": 57, "Tl 6s": 35, "W 5d": 4, "Tl 6p": 1, "Gd 5d": 1, "Gd 4f": 1, "the rest": 2}, "shares_within_0.3_eV_of_the_conduction_band_bottom_percent": {"W 5d": 62, "O 2p": 22, "Tl 6p": 5, "Gd 5d": 5, "Gd 4f": 2, "the rest": 3}, "shares_of_the_highest_filled_state_percent": {"O 2p": 50, "Tl 6s": 42, "W 5d": 5, "Tl 6p": 1, "Gd 5d": 1, "the rest": 2}, "shares_of_the_lowest_empty_state_percent": {"W 5d": 62, "O 2p": 20, "Tl 6p": 7, "Gd 5d": 7, "Gd 4f": 1, "the rest": 3}}, "ground_state": {"method": "r²SCAN", "program": "our DFT code", "energy_above_hull_meV_per_atom": 0, "magnetic_order": "antiferromagnetic", "kind_of_order_is_decided_in_this_method": false}, "notes_on_the_results": {"notes": ["The remaining notes are on the crystal's structure and ground state.", "The magnetic order is undecided, since the lowest states are too close to rank with confidence."]}, "run_times": {"this_property": ["Our DFT code, r²SCAN single point with density of states (24 atoms, 80 k-points, 810-point k-mesh for the density of states, spin-polarised): 8.2 min on 16 vCPUs (Intel Xeon)."]}}